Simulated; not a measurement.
{"formula": "PaCu2Sn", "space_group": "P6_3/mmc", "property": "electric field gradients and quadrupole couplings", "method": {"name": "r²SCAN", "program": "dft", "known_error": "In our tests on 74 crystals, none a known magnet or with a U, 83 quadrupole couplings lay typically 10% from the measured ones, but small ones can be far off, and in four salts with nearly degenerate d orbitals Fe's Mössbauer splittings were mostly 1.6 to 3 times too large."}, "notes": ["The gradients are for atoms at rest. Vzz is the tensor's principal value of largest size. A coupling is the size of eQVzz/h, for the isotope's tabulated quadrupole moment Q (Stone, IAEA, INDC(NDS)-0833, 2021).", "Spin–orbit coupling is left out, which can move the gradients at and beside Pa and Sn. In our tests it moved some heavy elements' by next to nothing, and Bi's in Bi₂Se₃ by over half.", "The gradients are those of the magnetic state, whose order, uneven filling of the orbitals or slight distortion can give a site a gradient or an asymmetry that the structure's symmetry forbids. Where it makes a site's atoms differ, the largest is given. An NQR line leaves out the hyperfine field of that order, which would split it.", "The remaining notes are on the crystal's structure and ground state.", "Few compounds of Pa have been made, so a missing competing phase is likelier than usual.", "A partly filled 5f shell has several states in r²SCAN, and a calculation can end in one that is up to 0.1 eV per atom above the lowest, with another gap and another ranking of the magnetic orders. In our tests, r²SCAN's volumes for metals with moments on uranium, plutonium or americium ran from 6% too small to 15% too large.", "The ground state's moments on protactinium are the spins alone, without the orbital moments that spin–orbit coupling brings. The real moments on protactinium, and their order, may be quite different, and in many such metals they vanish.", "DFT can miss strong correlation in the 5f bands of protactinium, so the real states at the Fermi level may be quite different.", "r²SCAN can give a metal moments that are too large, or that the real one lacks, and can choose the wrong order."], "caution": "Some of these results are doubtful; see the notes after them.", "structure": {"cell": {"a": 4.464, "c": 8.719}, "sites": [["Pa", "2c", "1/3", "2/3", 0.25], ["Cu", "4f", "1/3", "2/3", 0.6028], ["Sn", "2a", 0, 0, 0]], "relaxed_in": "r²SCAN", "starting_structure": "a calculated one from the Alexandria database"}, "values": {"sites": {"Pa": {"Vzz_1e21_V_per_m2": null}, "Cu": {"Vzz_1e21_V_per_m2": -3.06, "asymmetry": 0.0, "Vzz_axis": "along c (towards a neighbouring Cu)", "isotope": "63Cu", "quadrupole_coupling_size_MHz": 16.3, "highest_NQR_line_MHz": 8.14}, "Sn": {"Vzz_1e21_V_per_m2": -7.73, "asymmetry": 0.0}}}, "ground_state": {"method": "r²SCAN", "program": "dft", "energy_above_hull_meV_per_atom": 0, "magnetic_order": "antiferromagnetic"}, "notes_on_the_results": {"notes": ["In 10²¹ V/m², Vzz comes out as −1.83 (asymmetry 0.00) at Pa. That isn't given as a value, since the f shell may be partly filled, and this calculation can't be relied on for which of its orbitals are filled.", "By Löwdin's projections, Cu's d orbitals hold 9.65 electrons, and dxy + dx²−y² − (dxz + dyz)/2 − dz² is −0.01, with z along the axis of Vzz. These counts move charge from anions to cations, so they compare only between sites with like neighbours, and to about 0.03 electron. A positive imbalance makes Vzz more positive, but uneven p orbitals, which aren't counted, often outweigh it.", "At Sn, a coarser mesh of k-points may change the gradient by up to a quarter, or by 0.04 × 10²¹ V/m² where it is small.", "The remaining notes are on the crystal's structure and ground state.", "Spin–orbit coupling takes the ground state's density of states at the Fermi level from 0.44 to 0.57 per eV per atom.", "Spin–orbit coupling takes the ground state's largest spin moment from 0.69 to 0.43 μB."]}, "run_times": {"this_property": ["r²SCAN single point with electric field gradients, 2 runs (8 atoms, spin-polarised): 90 s (1,568 k-points) and 9.3 min (3,240 k-points) on 16 vCPUs (Intel Xeon).", "r²SCAN single point (8 atoms, 726 k-points, spin-polarised): 3.0 min on 4 vCPUs (Intel Xeon).", "Together these used 3.1 vCPU-hours."]}}